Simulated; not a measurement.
{"film": "amorphous InGaZnO₄ (cooled at 270 K/ps)", "defect": "one added H", "method": "Plane-wave PAW DFT in VASP 6.6.1, with the potentials In_d, Ga_d_GW, Zn, O and H, at 450 eV, in a periodic amorphous cell of about 72 metal atoms, made self-consistent at the one k-point (¼, ¼, ¼). Each run begins with a rough one in PBEsol, which in a charged cell gives a BRMIX warning, as it starts from neutral atoms. Every run is a single point at a structure that r²SCAN relaxed in our DFT code, in a cell that a learned potential had quenched. A defect's structure is a minimum from a search about one site. It needn't be the lowest there, nor its charge the stable one. The cell has one defect for about 100 O, and a uniform background cancels any charge. Its O are matched to the perfect film's by the least movement, which also names any vacant site, and a distance from the defect is from the nearest of that site and its H. r²SCAN and LAK are meta-GGAs, and HSE06 is a screened hybrid. A quadrupole coupling, as NMR sees it, is C_Q = eQV_zz/h, where V_zz is the largest principal value in size of the electric field gradient at the nucleus, with the atoms at rest and no spin. η is that tensor's asymmetry, from 0 to 1, and near 1 the sign of C_Q means little. Q is 2.85783 for ²H, −25.58 for ¹⁷O, 772 for ¹¹⁵In, 107 for ⁷¹Ga and 122 for ⁶⁷Zn, in mb (Pyykkö, Mol. Phys. 116, 1328, 2018), the last good to 8%. The cores are frozen, so their polarisation is left out. The atoms described are any H, any hydroxyl's O, the nearest metal to any H on metal and, where electrons are trapped, the nearby metal or pair of metals whose spheres gain most s electrons in r²SCAN. Beside an H, those must also match the metals that hold the electrons in our DFT code. If that leaves no O or no metal, the most changed one is added, which is that within 4 Å whose 1s level the defect moves most, up or down. In, Ga and Zn count as bonded to O within 2.65, 2.35 and 2.5 Å, and to H within 2.45, 2.2 and 2.25, and H to O within 1.3.", "film's_making": "The film is modelled by 8 cubic, periodic and stoichiometric cells of 168 atoms, with no surface and no hydrogen of their own. A learned potential cooled each from a melt, at 270 K/ps from 1,900 to 700 K, at no pressure. r²SCAN relaxed the cells to zero pressure, though a cube keeps a shear stress of about 1 GPa, and aged them: it put a vacancy (neutral, and +2) or a proton at each O, or a hydride beside each metal atom, relaxed, undid that and relaxed again, and kept any form that was over 0.04 eV lower with no O–O or metal–metal bond. A wider search can still find lower ones. A sputtered or ALD film isn't made so, and its structure may differ.", "known_errors": "Against PySCF's r²SCAN with all electrons in 11 small molecules, the gradients at In, Ga and Zn were on average 10 to 12% too small with the usual potentials, and 2 to 4% with semicore ones, which free the next s and p shells. With either they were about 4% too small at O, and 3% too large at H. In four cells of amorphous InGaZnO₄, semicore potentials raised In's by 10%, Ga's by 9% and Zn's by 4%. No value here is corrected for that. In five defects' cells with the usual potentials, a cutoff of 600 eV or four k-points moved an element's in r²SCAN by under 1% on average. No larger cell was tried, and no second code has repeated a film.", "lab_check": "Against seven measured couplings of Zn, Ga and O in crystalline oxides and hydroxides, r²SCAN's median miss was 20%, which misses our bar of 15%, LAK's 20% and HSE06's 18%. r²SCAN's were 20 to 26% too small at three Ga, 43% at the one Zn, and up to 17% too large at three O. With semicore potentials, which we tried afterwards, its median miss was 18%. We found none at In or H, or in a film.", "series": "Quadrupole couplings: added H atoms in amorphous InGaZnO₄ (cooled at 270 K/ps)", "cell": {"name": "cell 8, site 81", "atoms_with_no_defect": "In24 Ga24 Zn24 O96", "side_Å": 12.96, "film's_density_g/cm³": 5.75}, "charge": "−1", "hydrogen_is": "a hydroxyl", "atoms_within_4_Å_of_the_defect_or_described_below,_by_their_numbers_in_this_cell,_xyz_in_Å": "H 168: 0.00 0.00 0.00; O 82: -0.58 -0.12 0.77; O 113: 1.59 -0.81 -0.48; Zn 58: 1.91 1.14 -0.49; In 17: 1.18 -1.59 1.50; O 81: -1.85 -0.20 -1.75; In 13: -1.66 -1.99 -0.06; O 147: 1.10 2.38 0.72; O 133: 0.70 1.30 -2.30; In 1: -2.41 1.24 -0.42; In 16: -0.18 1.73 2.34; O 132: 1.54 0.11 2.71; Ga 33: -0.62 0.22 -3.17; O 97: 0.09 -3.24 0.62; Ga 32: 2.19 -1.64 -1.96; O 130: -2.18 2.08 1.52; O 104: -1.24 3.11 -0.79; O 159: 0.77 -1.62 -3.19; O 80: 3.63 0.79 0.40; O 118: -1.62 -2.87 -2.01; In 14: -3.59 -1.02 2.09", "about_this_form": ["Its H is bonded as at charge +1, and metals nearby trap the two further electrons. Except in Ga-rich films with no In, such forms nearly always lie over their site's form at +1 in HSE06, even with the Fermi level at the conduction edge."], "nuclei": [{"nucleus": "²H of atom 168", "is": "a hydroxyl's H", "neighbours_(and_how_many_O_each_metal_has)": "nearest O at 0.976 and 1.85 Å; its O has In at 2.31 Å (4 O), In at 2.40 Å (6 O), In at 2.46 Å (7 O), In at 2.57 Å (6 O)", "C_Q_MHz": {"r²SCAN": 0.263, "LAK": 0.262, "HSE06": 0.265}, "η": {"r²SCAN": 0.02, "LAK": 0.02, "HSE06": 0.02}}, {"nucleus": "¹⁷O of atom 82", "is": "a hydroxyl's O", "neighbours_(and_how_many_O_each_metal_has)": "In at 2.31 Å (4 O), In at 2.40 Å (6 O), In at 2.46 Å (7 O), In at 2.57 Å (6 O); H at 0.976 Å", "from_the_defect_Å": 0.98, "in_the_perfect_film": "In at 2.03 Å (5 O), In at 2.15 Å (5 O), In at 2.28 Å (6 O)", "moved_from_there_Å": 1.2, "in_the_perfect_film_in_r²SCAN": {"C_Q_MHz": -3.44, "η": 0.75}, "C_Q_MHz": {"r²SCAN": -5.01, "LAK": -5.43, "HSE06": -4.95}, "η": {"r²SCAN": 0.3, "LAK": 0.27, "HSE06": 0.31}}, {"nucleus": "¹¹⁵In of atom 13", "is": "a metal with a share of the trapped electrons", "neighbours": "O at 2.15, 2.25, 2.31 and 2.47 Å; nearest metal In at 3.02 Å", "from_the_defect_Å": 2.59, "in_the_perfect_film": "O at 2.03, 2.05, 2.20, 2.20 and 2.24 Å; nearest metal In at 3.08 Å", "moved_from_there_Å": 0.93, "s_electrons_gained_in_r²SCAN": 0.19, "in_the_perfect_film_in_r²SCAN": {"C_Q_MHz": -305, "η": 0.81}, "C_Q_MHz": {"r²SCAN": -254, "LAK": -270, "HSE06": -271}, "η": {"r²SCAN": 0.46, "LAK": 0.44, "HSE06": 0.45}}, {"nucleus": "¹¹⁵In of atom 14", "is": "a metal with a share of the trapped electrons", "neighbours": "O at 2.05, 2.12, 2.17 and 2.18 Å; nearest metal In at 3.05 Å", "from_the_defect_Å": 4.28, "in_the_perfect_film": "O at 2.05, 2.12, 2.15, 2.18 and 2.22 Å; nearest metal In at 3.25 Å", "moved_from_there_Å": 0.24, "s_electrons_gained_in_r²SCAN": 0.06, "in_the_perfect_film_in_r²SCAN": {"C_Q_MHz": 272, "η": 0.45}, "C_Q_MHz": {"r²SCAN": 279, "LAK": 275, "HSE06": 295}, "η": {"r²SCAN": 0.46, "LAK": 0.44, "HSE06": 0.46}}], "other_atoms_within_4_Å": {"columns": "the atom (and its neighbours), its distance from the defect in Å, C_Q in MHz in the perfect film in r²SCAN, the same here in r²SCAN, LAK and HSE06, and η here in r²SCAN", "rows": ["O 113 (InGaZn, was In2GaZn) 1.85 -3.17 4.38 4.13 4.54 0.68", "Zn 58 (4 O) 2.28 27.1 27.7 28.3 27.9 0.44", "In 17 (6 O, was 5 O) 2.48 235 153 152 160 0.82", "O 81 (In3Ga) 2.55 -2.69 3.71 3.43 3.90 0.89", "O 147 (InGaZn) 2.72 4.90 4.13 3.95 4.24 0.23", "O 133 (InGaZn2) 2.73 -4.34 -4.29 -4.18 -4.39 0.80", "In 1 (6 O) 2.74 -180 -289 -288 -307 0.34", "In 16 (7 O, was 6 O) 2.92 -219 -208 -207 -220 0.77", "O 132 (In2GaZn) 3.12 2.71 2.30 2.16 2.35 0.50", "Ga 33 (5 O, was 4 O) 3.24 -23.8 -22.9 -23.3 -23.9 0.23", "O 97 (In3Zn) 3.30 -2.42 -2.60 -2.41 -2.82 0.42", "Ga 32 (4 O) 3.37 12.1 11.9 12.0 12.6 0.61", "O 130 (In2GaZn) 3.37 2.42 2.13 1.98 2.25 0.44", "O 104 (In2GaZn) 3.44 5.10 5.02 4.69 5.24 0.24", "O 159 (Ga3Zn, was Ga2Zn) 3.66 2.62 2.57 2.42 2.72 0.69", "O 80 (InGaZn) 3.74 5.30 4.97 4.67 5.17 0.57", "O 118 (In2Ga) 3.86 4.12 4.89 4.58 5.06 0.75"]}, "run_times": ["r²SCAN ground state, with core levels and field gradients, in VASP, 2 runs (168 to 169 atoms): 765 to 784 s each on 16 vCPUs (AMD EPYC, Intel Xeon).", "LAK ground state, with core levels and field gradients, in VASP (169 atoms): 716 s on 16 vCPUs (Intel Xeon).", "HSE06 ground state, with core levels and field gradients, in VASP (169 atoms): 3,697 s on 16 vCPUs (AMD EPYC)."]}